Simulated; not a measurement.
{"formula": "Mn2O(PO4)", "space_group": "C2/c", "property": "orbital make-up of the electronic states", "method": {"name": "r²SCAN+U (U = 1.7 eV on Mn), with Löwdin's projections of the states", "program": "our DFT code", "known_error": "In our tests on eleven compounds of Cr to Ni, VASP's U, which acts on other orbitals than our DFT code's, gave the d states 1 to 9 points more of the valence edge, in one made the lowest empty state another band's, and moved the d states' centre up by up to 0.4 eV and the anion's p down by up to 0.6 in the five where those were compared, while another choice of orbitals often changes a share by 10 to 60% of itself."}, "notes": ["Our DFT code projects the states on free atoms' orbitals, made orthogonal by Löwdin's method, and our own script averages over energy, so counts and shares are approximate.", "A shell's centre is the mean energy of the middle 80% of its filled states, over all its element's atoms, and its marks are the means around their 10% and 90% points. Its count includes its share of the bonds, so a formally empty shell has one too.", "What a shell has below the lowest energy that is counted, as in the 2s bands of N, O and F, is left out, so its count can be short.", "Energies are from the valence-band top, and states are counted down to −12 eV. A shell may have gaps between its marks, so its centre is a mean and needn't be a level. Weight in a distant band can pull a mark far out, and the centre too.", "The U lowers the filled states of the shell that it acts on and raises the empty ones, so these figures depend on its size.", "The shares of the highest filled and the lowest empty state are means over any states that are degenerate with them. Those within 0.3 eV can differ, since a flatter band nearby can outweigh that state.", "The rest of the states lies in shells that aren't named, such as most elements' outer s, or in no orbital, as between the atoms. Most metals' empty p shells aren't projected on, so their neighbours' counts and shares take in part of that weight.", "The remaining notes are on the crystal's structure and ground state.", "In our tests on oxides, the gap in r²SCAN with a U missed measured ones by 0.5 eV on average, and was about as often too wide as too narrow.", "r²SCAN+U can choose the wrong magnetic order, or give one to a crystal that really has none."], "caution": "The crystal's structure or ground state is in some doubt; see the notes after the results.", "values": {"filled_shells": {"Mn 3d": {"electrons_per_atom": 5.0, "centre_eV": -3.14, "lower_mark_eV": -5.8, "upper_mark_eV": -0.9}, "P 3p": {"electrons_per_atom": 1.0, "centre_eV": -6.54, "lower_mark_eV": -7.6, "upper_mark_eV": -3.7}, "O 2p": {"electrons_per_atom": 5.1, "centre_eV": -4.18, "lower_mark_eV": -7.5, "upper_mark_eV": -1.7}}, "shares_within_0.3_eV_of_the_valence_band_top_percent": {"Mn 3d": 50, "O 2p": 46, "the rest": 3}, "shares_within_0.3_eV_of_the_conduction_band_bottom_percent": {"Mn 3d": 48, "O 2p": 46, "the rest": 6}, "shares_of_the_highest_filled_state_percent": {"Mn 3d": 50, "O 2p": 47, "the rest": 3}, "shares_of_the_lowest_empty_state_percent": {"Mn 3d": 50, "O 2p": 43, "the rest": 7}}, "structure": {"cell": {"a": 13.101, "b": 6.63, "c": 9.741, "beta": 121.43}, "sites": [["Mn", "8f", 0.0407, 0.2468, 0.481], ["Mn", "8f", 0.1341, 0.1042, 0.8323], ["P", "8f", 0.1816, 0.4157, 0.3109], ["O", "8f", 0.0141, 0.0931, 0.8842], ["O", "8f", 0.0817, 0.4868, 0.1456], ["O", "8f", 0.1348, 0.2277, 0.3541], ["O", "8f", 0.2068, 0.1401, 0.6967], ["O", "8f", 0.2138, 0.4186, 0.9377]], "relaxed_in": "r²SCAN+U (U = 1.7 eV on Mn)", "starting_structure": "a calculated one from the Materials Project"}, "ground_state": {"method": "r²SCAN+U", "program": "our DFT code", "energy_above_hull_meV_per_atom": 5, "magnetic_order": "antiferromagnetic"}, "notes_on_the_results": {"notes": ["The remaining notes are on the crystal's structure and ground state.", "The electrons with a U may settle in several states, and this is the lowest that a search found in this cell."]}, "run_times": {"this_property": ["Our DFT code, r²SCAN+U single point with density of states (64 atoms, 60 k-points, 280-point k-mesh for the density of states, spin-polarised): 20 min on 16 vCPUs (AMD EPYC)."]}}